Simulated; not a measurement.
{"formula": "Sr2AlPaO6", "space_group": "P2_1/c", "property": "Bader charges", "method": {"name": "r²SCAN, with Bader's analysis of the density", "program": "our DFT code", "known_error": "In our tests on over 100 crystals, our DFT code's and VASP's mean charges of an element differed by 0.01 e in the median, and by about 0.3 e at most, in perchlorates, where our DFT code's match a calculation with all the electrons."}, "notes": ["A Bader charge is not an oxidation state: in a salt it's usually smaller, and in an alloy it also counts how the atoms share the space.", "Our own script averages the atoms' charges, and gives any maximum of the density on a bond between two like atoms of a non-metal or metalloid to those atoms.", "The values leave out spin–orbit coupling.", "The remaining notes are on the crystal's structure and ground state.", "Few compounds of Pa have been made, so a missing competing phase is likelier than usual.", "Where empty 5f levels set the gap, that in r²SCAN can be far narrower than a hybrid functional's, and we haven't tested it against measurement.", "With spin–orbit coupling a gap in r²SCAN is usually too narrow, so it needn't be nearer the real one than the gap without."], "values": {"mean_charges_e": {"Sr": 1.62, "Al": 2.59, "Pa": 2.85, "O": -1.44}, "mean_basin_volumes_Å3": {"Sr": 16.2, "Al": 3.3, "Pa": 14.9, "O": 13.7}}, "structure": {"cell": {"a": 5.744, "b": 5.723, "c": 9.897, "beta": 125.16}, "sites": [["Sr", "4e", 0.2433, 0.0172, 0.7483], ["Al", "2a", 0, 0, 0], ["Pa", "2d", 0.5, 0, 0.5], ["O", "4e", 0.181, 0.2406, 0.4689], ["O", "4e", 0.2256, 0.7141, 0.4686], ["O", "4e", 0.2949, 0.0078, 0.2356]], "relaxed_in": "r²SCAN", "starting_structure": "a calculated one from the Alexandria database"}, "ground_state": {"method": "r²SCAN", "program": "our DFT code", "energy_above_hull_meV_per_atom": 39, "magnetic_order": "none"}, "run_times": {"this_property": ["Our DFT code, r²SCAN single point with Bader charges (20 atoms, 150 k-points): 15 s on 16 vCPUs (Intel Xeon)."]}}